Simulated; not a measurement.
{"formula": "InAlP2S8", "space_group": "P222", "property": "second-order optical susceptibility", "method": {"name": "r²SCAN perturbation theory to third order, for the electrons at low frequency with the ions held, on the structure from r²SCAN+rVV10", "program": "The DFT code, with our own scripts for the figures over directions", "known_error": "In our tests on 17 crystals with gaps over 1.5 eV in r²SCAN, a main entry was typically 15% from the one measured with infrared light and at worst 3 times it, in NaNO₂, and small entries were far rougher."}, "notes": ["The response has local fields but no excitons, and keeps r²SCAN's own gap, which is about 2.8 eV on its k-mesh, though a mesh can miss the band edges.", "d is half of χ⁽²⁾, in Voigt's notation with x, y and z along a, b and c. Symmetry, and Kleinman's at low frequency, gives the entries that aren't listed, and all change sign in the inverted crystal.", "A powder's d is Kurtz and Perry's root mean square over orientations, which ignores phase matching. The largest d is a size, without its sign.", "Miller's ratio is the powder's d over the cube of the mean linear susceptibility.", "The remaining notes are on the crystal's structure and ground state.", "The gap in r²SCAN+rVV10 is typically 20 to 30% too narrow, by our tests."], "caution": "The crystal's structure or ground state is in some doubt; see the notes after the results.", "values": {"powder_d_pm_per_V": 2.36, "largest_d_with_pump_and_harmonic_polarised_alike_pm_per_V": 3.22, "light_polarised_for_that_d": "at θ = 55° from z and φ = 45° from x", "d_pm_per_V": {"d14": 2.79}, "refractive_indices_for_light_polarised": {"along a": 1.981, "along b": 2.024, "along c": 1.907}, "miller_ratio_pm_per_V": 0.098}, "structure": {"cell": {"a": 5.658, "b": 6.095, "c": 9.413}, "sites": [["In", "1a", 0, 0, 0], ["Al", "1g", 0, 0.5, 0.5], ["P", "1c", 0, 0.5, 0], ["P", "1h", 0.5, 0.5, 0.5], ["S", "4u", 0.2125, 0.2977, 0.122], ["S", "4u", 0.276, 0.3012, 0.6146]], "relaxed_in": "r²SCAN+rVV10", "starting_structure": "a calculated one, made by putting other elements into a structure from the Materials Project or the Crystallography Open Database and relaxing it with the learned potential PET-OMat"}, "ground_state": {"method": "r²SCAN+rVV10", "program": "dft", "energy_above_hull_meV_per_atom": 67, "magnetic_order": "none"}, "notes_on_the_results": {"notes": ["The remaining notes are on the crystal's structure and ground state.", "In a separate calculation of its elastic constants at 0 K, a strain lowered the structure's energy, so it came out mechanically unstable. These values are for it undistorted."]}, "run_times": {"this_property": ["r²SCAN DFPT Raman tensors and χ⁽²⁾ with their ground state (12 atoms, 48 k-points, further k-points of its own for the field's response): 62 s on 16 vCPUs (Intel Xeon)."]}}